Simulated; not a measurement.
{"formula": "Ba2CoPaO6", "space_group": "Fm-3m", "property": "orbital make-up of the electronic states", "method": {"name": "r²SCAN+U (U = 2.3 eV on Co), with Löwdin's projections of the states", "program": "our DFT code", "known_error": "In our tests on eleven compounds of Cr to Ni, VASP's U, which acts on other orbitals than our DFT code's, gave the d states 1 to 9 points more of the valence edge, in one made the lowest empty state another band's, and moved the d states' centre up by up to 0.4 eV and the anion's p down by up to 0.6 in the five where those were compared, while another choice of orbitals often changes a share by 10 to 60% of itself."}, "notes": ["Our DFT code projects the states on free atoms' orbitals, made orthogonal by Löwdin's method, and our own script averages over energy, so counts and shares are approximate.", "A shell's centre is the mean energy of the middle 80% of its filled states, over all its element's atoms, and its marks are the means around their 10% and 90% points. Its count includes its share of the bonds, so a formally empty shell has one too.", "What a shell has below the lowest energy that is counted, as in the 2s bands of N, O and F, is left out, so its count can be short.", "Energies are from the valence-band top, and states are counted down to −12 eV, or −17 for Ba 5p. A shell may have gaps between its marks, so its centre is a mean and needn't be a level. Weight in a distant band can pull a mark far out, and the centre too.", "The U lowers the filled states of the shell that it acts on and raises the empty ones, so these figures depend on its size.", "In reality the 5f states of Pa are much changed by spin–orbit coupling and by correlation, which are left out, so their figures are only a rough guide.", "The shares of the highest filled and the lowest empty state are means over any states that are degenerate with them. Those within 0.3 eV can differ, since a flatter band nearby can outweigh that state.", "The rest of the states lies in shells that aren't named, such as most elements' outer s, or in no orbital, as between the atoms. Most metals' empty p shells aren't projected on, so their neighbours' counts and shares take in part of that weight.", "The empty d shell of Ba is projected on for the shares, and not for the counts.", "The d shells of Ba and Pa are wide enough to take in part of the neighbours' states, so their weight in the filled states can be too high.", "These states are calculated without spin–orbit coupling, which would split Ba 5p.", "The remaining notes are on the crystal's structure and ground state.", "Few compounds of Pa have been made, so a missing competing phase is likelier than usual.", "In a compound of low-spin Fe, Co or Ni without moments, the gap in r²SCAN+U can be too wide as well as too narrow."], "values": {"filled_shells": {"Ba 5p": {"electrons_per_atom": 5.9, "centre_eV": -10.64, "lower_mark_eV": -10.9, "upper_mark_eV": -9.4}, "Co 3d": {"electrons_per_atom": 7.1, "centre_eV": -1.74, "lower_mark_eV": -3.6, "upper_mark_eV": -0.2}, "Pa 6d": {"electrons_per_atom": 1.9, "centre_eV": -2.96, "lower_mark_eV": -7.7, "upper_mark_eV": -1.4}, "Pa 5f": {"electrons_per_atom": 1.6, "centre_eV": -1.81, "lower_mark_eV": -3.2, "upper_mark_eV": -0.7}, "O 2p": {"electrons_per_atom": 4.9, "centre_eV": -1.98, "lower_mark_eV": -3.9, "upper_mark_eV": -0.3}}, "shares_within_0.3_eV_of_the_valence_band_top_percent": {"O 2p": 61, "Co 3d": 33, "Ba 5d": 2, "Pa 5f": 1, "the rest": 3}, "shares_within_0.3_eV_of_the_conduction_band_bottom_percent": {"Co 3d": 60, "O 2p": 17, "Pa 5f": 16, "Pa 6d": 1, "the rest": 6}, "shares_of_the_highest_filled_state_percent": {"Co 3d": 51, "O 2p": 46, "Ba 5d": 2, "the rest": 1}, "shares_of_the_lowest_empty_state_percent": {"Co 3d": 73, "O 2p": 16, "Pa 6d": 4, "the rest": 7}}, "structure": {"cell": {"a": 8.245}, "sites": [["Ba", "8c", 0.25, 0.25, 0.25], ["Co", "4a", 0, 0, 0], ["Pa", "4b", 0.5, 0.5, 0.5], ["O", "24e", 0.2375, 0, 0]], "relaxed_in": "r²SCAN+U (U = 2.3 eV on Co)", "starting_structure": "a calculated one from the Alexandria database"}, "ground_state": {"method": "r²SCAN+U", "program": "our DFT code", "energy_above_hull_meV_per_atom": 0, "magnetic_order": "none"}, "notes_on_the_results": {"notes": ["The highest energy at which Ba 5p holds most of the states is −10.40 eV, and the next band begins 5.45 eV above that."]}, "run_times": {"this_property": ["Our DFT code, r²SCAN+U single point with density of states, 2 runs (10 atoms, 6×6×6 k-mesh, 12×12×12 k-mesh for the density of states): 11 to 12 s each on 16 vCPUs (Intel Xeon).", "Of these, the runs added for the analysis of the shells (methods run: r²SCAN+U) used 2.9 vCPU-minutes.", "Of these, the runs added for the analysis of the band edges (methods run: r²SCAN+U) used 3.2 vCPU-minutes.", "A calculation may also rest on runs that weren't added for it."]}}